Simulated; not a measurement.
{"formula": "La3Zr7Ir4", "space_group": "C2/m", "property": "Mössbauer parameters", "of": {"nucleus": "193Ir"}, "method": {"name": "r²SCAN", "program": "dft", "known_error": "These runs use's own PAW data, which differ from the ground state's."}, "notes": ["Spin–orbit coupling is left out, which can move the gradients at and beside Ir. In our tests it moved some heavy elements' by next to nothing, and Bi's in Bi₂Se₃ by over half."], "values": {"sites": {"Ir1": {"isomer_shift_mm_per_s": 2.29, "quadrupole_splitting_mm_per_s": 1.37, "Vzz_1e21_V_per_m2": 8.46, "asymmetry": 0.55, "Vzz_axis": "along a"}, "Ir2": {"isomer_shift_mm_per_s": 2.56, "quadrupole_splitting_mm_per_s": -2.53, "Vzz_1e21_V_per_m2": -16.4, "asymmetry": 0.06, "Vzz_axis": "towards a neighbouring Zr"}}, "mean_isomer_shift_mm_per_s": 2.42}, "structure": {"cell": {"a": 17.165, "b": 4.565, "c": 10.422, "beta": 126.64}, "sites": [["La", "2a", 0, 0, 0], ["La", "4i", 0.3092, 0, 0.3107], ["Zr", "2c", 0, 0, 0.5], ["Zr", "4i", 0.1627, 0, 0.425], ["Zr", "4i", 0.3057, 0, 0.9608], ["Zr", "4i", 0.4958, 0, 0.7078], ["Ir", "4i", 0.1151, 0, 0.8508], ["Ir", "4i", 0.3378, 0, 0.7113]], "relaxed_in": "r²SCAN", "starting_structure": "a calculated one from the Alexandria database"}, "ground_state": {"method": "r²SCAN", "program": "dft", "energy_above_hull_meV_per_atom": 83, "magnetic_order": "none"}, "notes_on_the_results": {"notes": ["The parameters are for atoms at rest. Velocities are for the γ ray of 73 keV. The splitting has the sign of eQVzz, for the ground level's tabulated quadrupole moment Q of +751 mb (Stone, IAEA, INDC(NDS)-0833, 2021). A site's number counts its element's sites in the structure's order.", "By Löwdin's projections in the DFT code, Ir1's d orbitals hold 7.95 electrons, and dxy + dx²−y² − (dxz + dyz)/2 − dz² is −0.05, with z along the axis of Vzz; Ir2's d orbitals hold 8.02 electrons, and dxy + dx²−y² − (dxz + dyz)/2 − dz² is −0.03, with z along the axis of Vzz. These counts move charge from anions to cations, so they compare only between sites with like neighbours, and to about 0.03 electron. A positive imbalance makes Vzz more positive, but uneven p orbitals, which aren't counted, often outweigh it.", "The isomer shift is against Ir metal, from the density at the nucleus by a straight line that is fitted to the measured shifts of 7 sites. So few sites make the known error itself unsure, and five of them are complex ions, which we calculated in salts of our own choice."]}, "run_times": {"this_property": ["r²SCAN single point with electric field gradients (14 atoms, 576 k-points): 71 s on 16 vCPUs (Intel Xeon).", "r²SCAN single point with electric field gradients on a coarser k-mesh as a check (14 atoms, 288 k-points): 2.9 min on 4 vCPUs (Intel Xeon).", "r²SCAN single point (14 atoms, 288 k-points): 48 s on 16 vCPUs (Intel Xeon).", "Together these used 43 vCPU-minutes."]}}